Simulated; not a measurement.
{"material": "amorphous SiO₂/largely crystalline HfO₂ with an oxide layer of 75% Al and 25% Gd", "family": "dipole layers between amorphous silica and largely crystalline hafnia", "design": {"dopant": "Al", "codopant": "Gd", "share": 25}, "added_cations_1e14_per_cm2": {"Al": 5.44, "Gd": 1.81}, "method": "Learned potentials made this structure. NEP89 quenched the two films, and PET-MAD relaxed them, and then, with every mass set to 25 u, melted the middle of the stack at 5000 K, held it at 3200 K for 4.5 ps, cooled it to 1400 K in 9 ps and then to 100 K, and relaxed it. r²SCAN in VASP at 420 eV (PAW, Γ point, dipole correction) then relaxed it for up to 12 steps, towards 0.12 eV/Å. Atoms tagged 0 stayed where the potentials put them, and those tagged 2 moved as one body. A threshold shift is the vacuum step of a blank, which is the same stack with a layer of HfO₂, less this stack's. The learned potential is poor for open 4f shells, so it melted Y in place of Gd, and only the DFT relaxation tells the two apart. There Gd is trivalent, with its 4f electrons held in the core, so their levels are left out of the gap. Our DFT code has no PAW file of Eu, Gd or Yb with 4f in the core, so VASP calculated these cells. The undoped ones are our DFT code's.", "check_against_measurements": "This method missed its check: for six elements, differences between mean shifts were 0.32 V off, where 0.25 was allowed and predicting no change gives 0.44. That supports a large change's direction, and not its size. The other quantities are unchecked. Measured with Al alone, in other stacks: +40 mV for each 10¹⁴/cm² (Suarez-Segovia et al., IEEE Electron Device Letters), and +0.12 V for 0.56 nm of its oxide (Zheng et al., IEEE Transactions on Electron Devices, 2022). Measured with Gd alone, in other stacks: about −0.35 V from a cap of unknown dose, though +0.11 V without the gate's silicon overlayer (Caraveo-Frescas et al., Applied Physics Letters, 2012).", "limits": "There is no silicon channel, gate metal or fixed charge, and the layer was put at the interface by hand. The potentials have no explicit long-range electrostatics. PET-MAD's energies favour large dipoles more than r²SCAN's do, so it probably exaggerates differences between layers. The slab's free faces can set its gap. The melt's height is fixed by an assumed volume for each oxide, which the added thickness mostly repeats.", "note": "This is one small glass. Its step scatters from glass to glass by 0.6 to 1.2 V, depending on the layer, so only the mean of many is a prediction. A state's shares are of its weight inside VASP's PAW spheres, and another division would give other shares.", "zero_of_the_shifts": "The blank only adds HfO₂ to HfO₂, which should shift nothing, yet its vacuum step lies 0.26 ± 0.05 V from that of the stack with no layer, for an unknown cause. So the zero of these shifts is unsure by about that much, and those from the blank were mostly more negative than the measured ones. This layer's mean shift is negative from the blank and positive from the stack with no layer, so the calculation doesn't show which way it moves a threshold.", "threshold_shift_of_all_cells_V": {"mean": -0.094, "standard_error": 0.076, "cells": 127, "mean_from_the_stack_with_no_layer": 0.171}, "r2SCAN": {"vacuum_step_hafnia_less_silica_eV": -0.088, "slab_gap_eV": 3.977, "highest_filled_state_shares": {"Si": 0.0, "O": 0.95, "Hf": 0.05, "Gd": 0.0, "Al": 0.0}, "lowest_empty_state_shares": {"Si": 0.23, "O": 0.47, "Hf": 0.13, "Gd": 0.14, "Al": 0.03}, "threshold_shift_V": -1.752, "largest_force_left_eV_per_angstrom": 0.401, "dopants": {"Al": {"effective_coordination_number": 4.46, "oxygen_bond_angstrom": 1.831, "share_of_its_oxygens_on_Si": 0.39, "share_of_its_oxygens_on_Hf": 0.7}, "Gd": {"effective_coordination_number": 4.87, "oxygen_bond_angstrom": 2.25, "share_of_its_oxygens_on_Si": 0.73, "share_of_its_oxygens_on_Hf": 0.36}}, "Si_O_Si_bridges": 41, "oxygens_on_one_Si": 14, "O_O_bonds": 0}, "structure_from_the_learned_potentials": {"cell_angstrom": [10.5, 10.5, 29.0], "elements": "Si O O O O Si Si O O O Si O Si O O Si Si O Si Si O O O O O O O Si O O Si O O O O O O O Si O Si Si O O Si O Si O O O O Si O O O O Si O O O Si O O Si O O Si O O Si Si Si O O O O Hf O O Hf Hf O O O O O Hf O O O O O Hf O O O Hf O O O O O O Hf O O Hf Hf Hf O O O O O Hf O O Hf Hf Hf O O Hf O O Hf O O O O Hf Hf O O Hf O Hf O Hf Hf O Hf Hf O O Gd O O O O O O O Al O Al O Al Al Al Al Gd O O", "tags": "11111010010010001101010101001101001111001001101010010010000111100101101111211121121112111212112221221111212212122111111222222121212211222212222211111111111111111111", "positions_angstrom": [[8.872, 4.408, 11.886], [6.958, 9.349, 12.529], [1.26, 9.217, 12.434], [0.952, 7.505, 14.787], [9.899, 3.406, 12.611], [1.683, 9.349, 6.064], [9.167, 6.744, 9.85], [3.358, 4.165, 8.659], [4.925, 0.256, 5.821], [8.207, 7.905, 10.566], [9.61, 0.079, 6.248], [5.833, 0.377, 8.288], [3.68, 4.001, 14.432], [0.012, 7.313, 8.94], [5.95, 8.423, 5.492], [5.747, 9.278, 8.558], [7.618, 2.439, 10.009], [4.254, 4.039, 11.431], [7.364, 8.308, 6.336], [6.783, 4.428, 14.338], [2.105, 6.207, 7.907], [9.54, 9.455, 13.94], [8.967, 1.576, 6.07], [1.397, 1.186, 14.696], [4.511, 8.769, 7.612], [5.897, 9.204, 10.142], [7.072, 8.589, 7.919], [4.584, 9.181, 6.018], [8.343, 3.759, 10.514], [5.153, 4.631, 14.102], [1.116, 0.447, 8.369], [7.494, 5.468, 15.309], [8.209, 4.13, 6.76], [3.106, 8.949, 5.34], [9.485, 5.814, 11.172], [3.331, 6.564, 12.256], [7.902, 1.201, 11.026], [3.576, 1.953, 10.003], [8.014, 2.541, 6.992], [8.266, 6.064, 8.66], [6.801, 8.356, 11.201], [0.682, 6.831, 7.535], [0.907, 7.991, 6.457], [3.462, 8.979, 11.232], [4.785, 2.571, 10.905], [1.533, 2.036, 8.354], [2.843, 1.063, 13.919], [8.243, 2.182, 8.564], [1.938, 5.082, 10.628], [2.145, 10.183, 7.375], [6.48, 2.259, 6.584], [2.11, 10.056, 11.382], [10.131, 0.107, 7.805], [10.202, 5.732, 6.879], [3.704, 2.381, 14.359], [7.892, 6.78, 6.167], [8.597, 5.654, 7.111], [3.987, 2.076, 7.394], [8.492, 9.428, 5.928], [9.011, 7.659, 15.632], [2.99, 4.949, 11.887], [3.784, 6.648, 9.723], [6.036, 2.802, 9.901], [5.31, 1.259, 7.025], [0.48, 10.253, 5.37], [5.281, 1.547, 12.054], [3.064, 2.584, 8.592], [1.426, 10.409, 9.926], [5.647, 7.269, 11.575], [2.675, 5.5, 9.227], [4.089, 7.461, 11.078], [10.234, 8.563, 15.131], [1.264, 2.373, 17.442], [5.476, 4.97, 18.254], [1.914, 9.34, 21.846], [0.15, 2.607, 19.727], [6.905, 9.458, 18.045], [7.251, 9.9, 15.837], [8.913, 9.34, 21.844], [3.627, 8.883, 17.634], [1.813, 6.664, 19.578], [3.665, 9.014, 23.658], [1.541, 7.686, 17.763], [8.812, 8.638, 18.186], [0.345, 0.066, 20.002], [1.91, 1.367, 21.644], [0.208, 3.956, 18.227], [0.158, 5.353, 19.816], [3.672, 5.431, 20.056], [5.414, 4.088, 21.844], [6.867, 2.862, 19.632], [8.914, 4.092, 21.848], [5.435, 6.764, 19.459], [7.092, 1.192, 17.772], [3.663, 1.321, 23.599], [0.162, 6.573, 23.609], [3.665, 10.453, 22.128], [8.74, 3.421, 18.099], [7.164, 6.572, 23.604], [1.915, 4.092, 21.843], [0.149, 7.894, 19.831], [7.18, 0.173, 19.934], [4.995, 10.376, 18.017], [5.385, 1.367, 19.458], [0.166, 3.762, 23.658], [5.542, 7.941, 17.704], [5.413, 7.867, 23.234], [0.163, 10.455, 22.129], [7.73, 1.468, 15.913], [7.162, 3.762, 23.66], [9.685, 0.705, 17.815], [0.163, 9.015, 23.657], [8.911, 1.368, 21.648], [3.637, 0.389, 20.107], [1.862, 6.244, 16.287], [3.325, 7.726, 15.935], [2.205, 5.117, 18.099], [8.701, 1.696, 19.374], [8.734, 7.058, 19.579], [8.913, 7.868, 23.235], [8.915, 6.619, 21.65], [3.665, 6.572, 23.606], [5.413, 2.616, 23.234], [5.411, 1.367, 21.648], [0.163, 1.322, 23.601], [1.93, 1.362, 19.411], [7.162, 9.013, 23.659], [3.589, 7.846, 19.355], [5.411, 6.615, 21.651], [8.228, 5.915, 17.949], [8.914, 2.616, 23.234], [1.913, 7.869, 23.238], [7.749, 0.858, 13.755], [7.198, 5.533, 20.082], [0.164, 5.207, 22.135], [5.415, 9.338, 21.842], [3.664, 5.205, 22.133], [7.164, 1.32, 23.605], [0.198, 9.366, 18.366], [7.164, 5.204, 22.132], [1.912, 6.619, 21.653], [1.914, 2.616, 23.23], [7.165, 10.454, 22.131], [3.663, 3.762, 23.658], [9.614, 1.8, 15.43], [10.094, 1.403, 13.339], [2.084, 10.343, 17.993], [7.556, 4.58, 12.876], [6.975, 8.067, 19.752], [6.847, 2.99, 15.102], [3.606, 10.206, 14.279], [10.477, 5.365, 16.535], [3.762, 2.665, 18.97], [7.817, 9.589, 14.196], [2.513, 4.398, 13.299], [7.23, 4.396, 18.687], [3.08, 4.739, 15.725], [0.474, 1.092, 16.389], [3.828, 4.367, 18.633], [6.792, 0.748, 12.277], [8.792, 6.05, 16.277], [2.774, 8.319, 13.823], [0.314, 9.676, 16.182], [2.404, 0.966, 12.269]]}, "structure_after_r2SCAN": {"cell_angstrom": [10.5, 10.5, 29.0], "elements": "Si O O O O Si Si O O O Si O Si O O Si Si O Si Si O O O O O O O Si O O Si O O O O O O O Si O Si Si O O Si O Si O O O O Si O O O O Si O O O Si O O Si O O Si O O Si Si Si O O O O Hf O O Hf Hf O O O O O Hf O O O O O Hf O O O Hf O O O O O O Hf O O Hf Hf Hf O O O O O Hf O O Hf Hf Hf O O Hf O O Hf O O O O Hf Hf O O Hf O Hf O Hf Hf O Hf Hf O O Gd O O O O O O O Al O Al O Al Al Al Al Gd O O", "tags": "11111010010010001101010101001101001111001001101010010010000111100101101111211121121112111212112221221111212212122111111222222121212211222212222211111111111111111111", "positions_angstrom": [[8.788, 4.486, 11.818], [6.846, 9.339, 12.487], [1.215, 9.179, 12.304], [0.684, 7.506, 14.412], [9.826, 3.562, 12.597], [1.683, 9.349, 6.064], [9.15, 6.792, 9.832], [3.358, 4.165, 8.659], [4.925, 0.256, 5.821], [8.191, 7.968, 10.505], [9.61, 0.079, 6.248], [5.833, 0.377, 8.288], [3.537, 3.968, 14.49], [0.012, 7.313, 8.94], [5.95, 8.423, 5.492], [5.747, 9.278, 8.558], [7.612, 2.48, 10.009], [4.11, 3.939, 11.493], [7.364, 8.308, 6.336], [6.582, 4.498, 14.118], [2.105, 6.207, 7.907], [9.387, 9.577, 13.46], [8.967, 1.576, 6.07], [1.262, 1.183, 14.472], [4.511, 8.769, 7.612], [5.856, 9.19, 10.133], [7.072, 8.589, 7.919], [4.584, 9.181, 6.018], [8.399, 3.796, 10.414], [4.937, 4.612, 13.995], [1.116, 0.447, 8.369], [7.092, 5.766, 14.908], [8.209, 4.13, 6.76], [3.106, 8.949, 5.34], [9.425, 5.892, 11.165], [3.369, 6.515, 12.202], [7.894, 1.269, 11.069], [3.585, 1.916, 9.969], [8.014, 2.541, 6.992], [8.266, 6.064, 8.66], [6.786, 8.349, 11.177], [0.682, 6.831, 7.535], [0.907, 7.991, 6.457], [3.466, 8.908, 11.189], [4.75, 2.541, 10.918], [1.533, 2.036, 8.354], [2.761, 1.011, 13.857], [8.243, 2.182, 8.564], [1.915, 5.099, 10.627], [2.145, 10.183, 7.375], [6.48, 2.259, 6.584], [2.127, 10.015, 11.314], [10.131, 0.107, 7.805], [10.202, 5.732, 6.879], [3.569, 2.362, 14.288], [7.892, 6.78, 6.167], [8.597, 5.654, 7.111], [3.987, 2.076, 7.394], [8.492, 9.428, 5.928], [8.62, 7.876, 14.985], [2.914, 4.928, 11.935], [3.823, 6.608, 9.674], [6.024, 2.852, 9.952], [5.31, 1.259, 7.025], [0.48, 10.253, 5.37], [5.233, 1.49, 12.028], [3.064, 2.584, 8.592], [1.432, 10.387, 9.884], [5.681, 7.203, 11.506], [2.675, 5.5, 9.227], [4.126, 7.406, 11.031], [10.04, 8.643, 14.615], [0.792, 2.538, 17.161], [5.017, 5.066, 17.752], [1.364, 9.419, 21.351], [-0.485, 2.74, 19.31], [6.405, 9.552, 17.689], [6.979, 9.949, 15.691], [8.363, 9.419, 21.349], [3.165, 8.972, 17.244], [1.291, 6.749, 19.124], [3.115, 9.093, 23.164], [1.014, 7.742, 17.286], [8.317, 8.615, 17.696], [-0.137, 0.167, 19.51], [1.36, 1.446, 21.149], [-0.415, 4.052, 17.829], [-0.44, 5.472, 19.375], [3.167, 5.494, 19.483], [4.864, 4.167, 21.35], [6.371, 2.972, 19.238], [8.364, 4.171, 21.353], [4.918, 6.8, 19.0], [6.459, 1.312, 17.424], [3.113, 1.4, 23.104], [-0.387, 6.652, 23.114], [3.115, 10.532, 21.633], [8.164, 3.409, 17.542], [6.614, 6.651, 23.109], [1.365, 4.171, 21.348], [-0.353, 7.997, 19.374], [6.657, 0.243, 19.512], [4.478, 10.434, 17.62], [4.839, 1.507, 18.968], [-0.384, 3.841, 23.163], [5.025, 8.043, 17.306], [4.863, 7.947, 22.74], [-0.387, 10.534, 21.634], [7.606, 1.533, 15.802], [6.612, 3.841, 23.165], [8.992, 0.732, 17.429], [-0.387, 9.095, 23.163], [8.361, 1.447, 21.153], [3.066, 0.488, 19.6], [1.426, 6.224, 15.96], [2.971, 7.544, 15.707], [1.533, 5.186, 17.731], [8.108, 1.794, 18.999], [8.24, 7.107, 19.131], [8.363, 7.947, 22.74], [8.365, 6.698, 21.155], [3.115, 6.651, 23.112], [4.863, 2.695, 22.739], [4.861, 1.446, 21.153], [-0.387, 1.401, 23.106], [1.399, 1.504, 18.988], [6.612, 9.092, 23.164], [3.04, 7.957, 18.928], [4.861, 6.694, 21.156], [7.84, 5.943, 17.504], [8.364, 2.696, 22.739], [1.363, 7.948, 22.743], [7.605, 0.846, 13.748], [6.679, 5.603, 19.588], [-0.386, 5.286, 21.64], [4.865, 9.417, 21.347], [3.115, 5.285, 21.638], [6.614, 1.4, 23.11], [-0.377, 9.44, 17.924], [6.614, 5.283, 21.638], [1.362, 6.698, 21.158], [1.364, 2.696, 22.735], [6.615, 10.534, 21.636], [3.114, 3.842, 23.163], [9.507, 1.852, 15.22], [9.858, 1.46, 13.15], [1.475, 10.585, 17.409], [7.362, 4.581, 12.652], [6.479, 8.106, 19.305], [6.835, 3.126, 14.916], [3.436, 10.153, 14.394], [10.008, 5.516, 16.035], [3.289, 2.775, 18.451], [7.712, 9.474, 14.169], [2.37, 4.544, 13.409], [6.708, 4.459, 18.19], [2.995, 4.555, 15.917], [0.4, 1.099, 16.101], [3.301, 4.45, 17.883], [6.737, 0.709, 12.259], [8.392, 6.296, 15.863], [2.698, 8.259, 13.667], [-0.096, 9.701, 15.785], [2.514, 0.874, 12.192]]}, "run_times": ["melt and quench of 2 cells with the learned potential PET-MAD, 64 runs (164 atoms): 2,095 to 5,584 s each on 4 vCPUs (AMD EPYC, Intel Xeon).", "r²SCAN relaxation in VASP, 128 runs (164 atoms): 663 to 18,390 s each on 16 vCPUs (AMD EPYC, Intel Xeon).", "HSE06 single point in VASP, 4 runs (164 atoms): 1,049 to 1,639 s each on 16 vCPUs (AMD EPYC, Intel Xeon)."]}